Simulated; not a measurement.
{"formula": "In2O3", "space_group": "Ia-3", "property": "point defect", "of": {"defect": "V on In's site", "site": ["In", "24d", 0.2839, 0, 0.25]}, "method": {"name": "HSE06 supercell at one k-point, with the atoms relaxed from where r²SCAN left them after a search in PBEsol, and corrected for its size, with r²SCAN's changes of energy in a larger supercell of 160 atoms", "program": "VASP 6.6.1, with our DFT code for the band gap and the permittivities, and pydefect 0.10.1 for the correction", "known_error": "Twelve levels of V to Ni in five semiconductors, none an oxide or halide, lay 0.2 eV too near the valence band on average and up to 0.75; those tests had no larger supercell and no relaxation in the hybrid."}, "notes": ["Only the nearest neighbours are listed, so longer bonds may be left out. An element's sites are numbered in the order in which the structure lists them.", "The remaining notes are on the crystal's structure and ground state.", "The gap of an oxide of Zn, Cd, In or tetravalent Sn in r²SCAN is often half the real one."], "caution": "Some of these results are doubtful; see the notes after them.", "structure": {"cell": {"a": 10.158}, "sites": [["In", "8a", 0, 0, 0], ["In", "24d", 0.2839, 0, 0.25], ["O", "48e", 0.0954, 0.1402, 0.6321]], "relaxed_in": "r²SCAN", "starting_structure": "a measured one from the Crystallography Open Database"}, "values": {"host_band_gap_eV": 2.6, "stable_charges": [2, 1, 0], "further_charges_may_be_stable": true, "transition_levels": [{"charges": "+2/+1", "above_valence_band_eV": 1.41, "below_conduction_band_eV": 1.18}, {"charges": "+1/0", "above_valence_band_eV": null, "below_conduction_band_eV": null}], "capture_of_a_carrier": {"charge_before": 1, "captures": "hole", "zero_phonon_line_eV": 1.41, "relaxation_energy_eV": 0.96, "mean_phonon_energy_meV": 67, "huang_rhys_factor": 14.3, "classical_barrier_to_nonradiative_capture_eV": 0.05, "emission_peak_if_radiative_eV": null, "emission_width_at_300_K_eV": null}}, "ground_state": {"method": "r²SCAN", "program": "our DFT code", "energy_above_hull_meV_per_atom": 0, "magnetic_order": "none"}, "notes_on_the_results": {"notes": ["Charges from +2 to 0 were calculated, in a supercell of 80 atoms whose images lie 10.2 Å apart. There, at one mean-value k-point, away from Γ, VASP relaxed 27 defect structures with PBEsol, and then, with r²SCAN, the best at each charge that the defect held. A relaxation stops, often at its first step in the second functional, once it is predicted to gain under 4 meV more in the first or 8 meV in the second, and that gain is counted. One that runs out of steps may have up to 50 meV left. The size correction (after Kumagai and Oba) uses a static permittivity of 10.5. Each of two sites of In had its own search through the charges. The numbers here are for the site In2, on which the defect costs least in PBEsol at a charge of +2.", "VASP then relaxed the perfect cell and four of the defect's structures in HSE06, on the same lattice. The perfect cell's atoms hardly moved. The valence-band top is the perfect cell's highest level, moved by r²SCAN's step from its k-point to the true top, and the gap of 2.6 eV is HSE06's by our DFT code.", "A carrier that is widely spread in r²SCAN isn't shown to be localised in the hybrid. In so small a cell its exchange with itself and the size correction then make its level too deep, so that isn't settled.", "With r²SCAN, VASP also relaxed the states that are stable or nearly so in a larger supercell, of 160 atoms whose images lie 14.4 Å apart, and corrected them likewise. That changed their energies by −0.06 eV at +2, −0.04 eV at +1 and −0.01 eV at 0. HSE06 wasn't run in that cell, and its energies at those charges are given the same changes.", "As the Fermi level rises through the gap, the defect's charge goes from +2 to +1, then 0. (+2/+1) lies 1.41 eV above the valence-band top and 1.18 eV below the conduction-band bottom. (+1/0) isn't settled, and came out 2.21 eV above the valence-band top and 0.39 eV below the conduction-band bottom. No negative state was found to be stable in the gap.", "Counting from the valence-band top, the study from r²SCAN's energies, in the same gap, has (+2/+1) at 1.66 eV; (+1/0) not settled. That study's energy at a charge of +1 isn't plain r²SCAN's, whose self-interaction tends to spread a carrier. The trapped electron's energy is taken from its orbital, as calculated in the same structure without that carrier.", "At a charge of +2, it has 6 O at 1.78 to 2.22 Å, where In had 6 O at 2.14 to 2.22 Å. At a charge of +1, with one unpaired electron and 90% of the atoms' spin on one V, it has 6 O at 1.89 to 2.19 Å, where In had 6 O at 2.14 to 2.22 Å. At a charge of 0, with two unpaired electrons and 95% of the atoms' spin on one V, it has 6 O at 2.02 to 2.16 Å, where In had 6 O at 2.14 to 2.22 Å.", "The defect's own relaxation in HSE06 gained 0.05 eV at +2, 0.01 eV at +1 and 0.01 eV at 0. With self-interaction taken out, the study in r²SCAN traps an electron 0.93 eV from the conduction-band bottom, at a charge of +1. Methods can differ by half an eV or more on such a carrier, even on one structure.", "At a charge of +1 the defect can capture a hole from the valence-band top, which frees 1.41 eV. The atoms then move, by 1.9 amu^½ Å in mass-weighted distance, and give 0.96 eV to phonons, so the emission peaks at 0.45 eV. Of that relaxation, 0.32 eV is the correction for the cell's size, mostly for the ions' polarisation beyond it. The motion and its forces are only those within the cell. By the forces that set off that motion, the phonons' mean energy is 67 meV, and so the Huang–Rhys factor is 14. That makes the band 0.60 eV wide at half its height in the cold, and 0.65 eV at 300 K. The two states' parabolas cross 0.05 eV up, which is the classical barrier to capture without light. Any error in HSE06's gap passes into these energies. Stiff modes rule the phonons' mean energy, so the Huang–Rhys factor is a lower bound. This isn't the light of a transition within V's own d or f shells, which wasn't calculated. By these energies so much of what the capture frees goes to phonons that it would hardly give light, so its peak and width are only for information. In our one test, HSE06 put the emission of C in GaN 0.6 eV too low.", "At a charge of 0 at least one starting structure didn't settle, or rearranged the whole cell, and is left out. Where V has a partly filled d or f shell, its levels are less sure, since its starting structures and spins are r²SCAN's, and a hybrid too can misplace such a shell. No run was made at a negative charge, since the search stops where PBEsol shows no level of the defect's own for more electrons, so such a state isn't ruled out.", "The levels on the other site are only for information, and are from r²SCAN's energies in the first supercell, counted from HSE06's valence-band top. On In1 it costs 0.47 eV more in mid-gap, and has (+2/+1) at 1.56 eV; (+1/0) at 2.53 eV.", "HSE06 often makes so wide a gap too narrow, by a few tenths of an eV or, in the widest, by over 2 eV, so levels may lie further from one edge or both than is given, and one just inside the true gap may be missed."]}, "run_times": {"this_property": ["Our DFT code, r²SCAN single point (40 atoms, 3×3×3 k-mesh): 7 s on 4 vCPUs (AMD EPYC).", "Our DFT code, HSE06 single point with band energies (40 atoms, 3×3×3 k-mesh, bands at 4 k-points): 1.7 min on 32 vCPUs (AMD EPYC).", "Our DFT code, r²SCAN single point with band energies (40 atoms, 32 k-points, bands at 4 k-points): 18 s on 4 vCPUs (AMD EPYC).", "Our DFT code, r²SCAN DFPT Γ-point phonons, permittivity and Born charges with their ground state (40 atoms, 3×3×3 k-mesh, 3×3×3 k-mesh for the density and further k-points of its own for the field's response): 2.6 min on 16 vCPUs (AMD EPYC).", "pydefect, finite-size charge corrections, 28 runs: 2 to 10 s each on 4 vCPUs, summing to 1.8 min.", "Its runs, timed or not, include those on the perfect crystal, and the semilocal search for the defect's structures."]}}